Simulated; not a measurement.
{"formula": "Pd3Se", "space_group": "Immm", "property": "plasma frequency and Fermi velocity", "method": {"name": "r²SCAN", "program": "The DFT code and BoltzTraP2 26.3.1", "known_error": "In our tests on 28 metals, its plasma frequencies missed the measured ones by 13% in the median and were mostly too high, most of all in the magnets Fe and FeSn, at 1.7 and 2.6 times the measured."}, "notes": ["BoltzTraP2 interpolated the bands from 4283 irreducible k-points. The sums over the Fermi surface are at 300 K, without spin–orbit coupling. The plasma frequency is Drude's, unscreened. All electrons are taken to have one mean free path λ, which isn't calculated. Correlations that make electrons heavier are left out."], "caution": "The crystal's structure or ground state is in some doubt; see the notes after the results.", "structure": {"cell": {"a": 3.201, "b": 4.404, "c": 8.944}, "sites": [["Pd", "2a", 0, 0, 0], ["Pd", "4j", 0.5, 0, 0.2789], ["Se", "2c", 0.5, 0.5, 0]], "relaxed_in": "r²SCAN", "starting_structure": "a calculated one from the Alexandria database"}, "values": {"plasma_frequency_eV": 5.26, "rms_fermi_velocity_1e5_m_per_s": 4.76, "resistivity_times_mean_free_path_1e-16_ohm_m2": 9.14, "lowest_plasma_frequency_eV": 4.41, "highest_plasma_frequency_eV": 5.85, "resistivity_times_mean_free_path_along_best_axis_1e-16_ohm_m2": 7.48, "resistivity_times_mean_free_path_along_worst_axis_1e-16_ohm_m2": 14.9}, "ground_state": {"method": "r²SCAN", "program": "dft", "energy_above_hull_meV_per_atom": 117, "magnetic_order": "none"}, "notes_on_the_results": {"notes": ["The plasma frequency is 5.85 eV along a, 5.42 along b and 4.41 along c, with a root mean square of 5.26. On their own k-mesh, these sums have 0.74 states per eV and atom at the Fermi level.", "The resistivity times λ is 7.48 × 10⁻¹⁶ Ω m² along a, 7.86 along b and 14.9 along c, with a harmonic mean of 9.14.", "The remaining notes are on the crystal's structure and ground state.", "Another structure of this formula, one built by analogy with a form of Pd₃S, in space group Cmcm, lies 97 meV per atom below the crystal."]}, "run_times": {"this_property": ["r²SCAN single point with band energies, 5 runs (4 atoms, 768 k-points): from 10 s (bands at 210 k-points) to 23 s (bands at 320 k-points) on 4 vCPUs (AMD EPYC), summing to 86 s.", "r²SCAN single point with band energies, 3 runs (4 atoms, 768 k-points): from 8 s (bands at 2,142 k-points) to 14 s (bands at 2,141 k-points) on 16 vCPUs (AMD EPYC), summing to 34 s.", "BoltzTraP2, band interpolation and Boltzmann transport, 3 runs (4 atoms, 3 bands): from 6 s (210 irreducible k-points) to 18 s (1,455 irreducible k-points) on 4 vCPUs (AMD EPYC), summing to 30 s.", "BoltzTraP2, band interpolation and Boltzmann transport (4 atoms, 3 bands, 4,283 irreducible k-points): 69 s on 32 vCPUs (AMD EPYC).", "Together these used 54 vCPU-minutes."]}}